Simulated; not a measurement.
{"formula": "ZnInGaTe3S", "space_group": "P1", "property": "surface energy and band edges", "of": {"face": "(0 1 0)", "terminations": ["half a plane of Te, with Te at 1.38 Å and Zn at 2.04 Å beneath it as cut", "half a plane of Te, with In at 0.82 Å beneath it as cut"]}, "method": {"name": "r²SCAN+rVV10 on a slab", "program": "dft"}, "notes": ["The cut leaves half of one plane on each side, and a face that ends in a whole plane can have very different values.", "The cut breaks 3.9 In–Te (2.78 to 2.80 Å), 1.3 Ga–Te (2.62 Å) and 1.3 Zn–Te (2.65 Å) bonds per nm², for the two new faces together.", "The slab's two sides differ, so its energy and stress are their means, and any pair of numbers is in the order of the terminations.", "The slab is bare and stoichiometric. A learned potential (PET-OMat) chose its cut.", "The values leave out spin–orbit coupling.", "The remaining notes are on the crystal's structure and ground state.", "The gap in r²SCAN+rVV10 is typically 20 to 30% too narrow, by our tests.", "With spin–orbit coupling a gap in r²SCAN+rVV10 is usually too narrow, so it needn't be nearer the real one than the gap without."], "caution": "Some of these results are doubtful; see the notes after them.", "values": {"mean_surface_energy_J_per_m2": null, "ionisation_energy_eV": null, "electron_affinity_eV": null}, "structure": {"cell": {"a": 5.995, "b": 6.001, "c": 7.109, "alpha": 113.42, "beta": 114.85, "gamma": 91.76}, "sites": [["Zn", "1a", 0, 0, 0], ["In", "1a", 0.4643, 0.4659, 0.9935], ["Ga", "1a", 0.6971, 0.2379, 0.473], ["Te", "1a", 0.0894, 0.6189, 0.7099], ["Te", "1a", 0.581, 0.062, 0.7119], ["Te", "1a", 0.8795, 0.8778, 0.2706], ["S", "1a", 0.3517, 0.3422, 0.2478]], "relaxed_in": "r²SCAN+rVV10", "starting_structure": "a calculated one from the Open Quantum Materials Database", "slab": {"atoms": 56, "thickness_A": 21.4, "surface_cell": {"a": 6.0, "b": 12.9, "gamma": 90.1}}}, "ground_state": {"method": "r²SCAN+rVV10", "program": "dft", "energy_above_hull_meV_per_atom": 39, "magnetic_order": "none"}, "notes_on_the_results": {"notes": ["As cut, the slab has an electric field inside, from a polar cut or from charge that passes between its sides, and it wasn't relaxed. Another termination of this face needn't have one. Such a field tilts a slab's levels, and makes its energy depend on its thickness. So its figures are unreliable, and none is given as a value."], "on_the_method": {"known_error": "None applies, since it gives no value."}}, "run_times": {"this_property": ["The learned potential PET-OMat, first guess at the structure, which DFT may not use (7 atoms): 13 s on 4 vCPUs (Intel Xeon).", "The learned potential PET-OMat, screening and relaxations of candidate slabs, 6 runs (at most 128 atoms): from 55 s (1 face) to 3.3 min (13 faces) on 16 vCPUs (AMD EPYC), summing to 9.3 min.", "r²SCAN+rVV10 single point, 36 runs: from 8 s (14 atoms, 40 k-points) to 3.8 min (56 atoms, 50 k-points, cell with vacuum) on 16 vCPUs (AMD EPYC), summing to 38 min.", "r²SCAN+rVV10 single point, 5 runs (7 atoms): from 10 s to 15 s (both of those: 60 k-points) on 4 vCPUs, summing to 61 s.", "r²SCAN+rVV10 relaxation in a fixed cell, 2 runs (6 k-points, cell with vacuum): 52 s (42 atoms, 7 steps) and 1.7 min (56 atoms, 9 steps) on 16 vCPUs (AMD EPYC).", "r²SCAN+rVV10 single point with band energies (56 atoms, 8 k-points, bands at 17 k-points, cell with vacuum): 1.9 min on 16 vCPUs (AMD EPYC).", "r²SCAN+rVV10 single point with band energies, 2 runs (7 atoms, bands at 1 k-point): 12 s (45 k-points) and 21 s (100 k-points) on 4 vCPUs (AMD EPYC).", "HSE06 single point with band energies (7 atoms, 100 k-points, bands at 4 k-points): 26 s on 16 vCPUs (AMD EPYC).", "HSE06 single point (42 atoms, 4 k-points, cell with vacuum): 1.9 min on 16 vCPUs (AMD EPYC).", "Together these used 15 vCPU-hours.", "These runs were for 11 cuts of its faces together."]}}